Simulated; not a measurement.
{"formula": "Fe", "space_group": "Im-3m", "property": "relaxed structure and ground state", "method": {"name": "B3LYP", "program": "dft", "in_general": "The crystal is relaxed with density functional theory in a plane-wave PAW code, using B3LYP, a hybrid functional that was fitted to molecules, with a fifth of exact exchange, with spin. DFT starts from a learned potential's guess (PET-MAD or PET-OMat) where that lies near the starting structure, and from the starting structure too where the guess goes far. A few collinear magnetic orders are tried wherever a moment survives, and the relaxation keeps the starting symmetry unless such an order lowers it. All this is at 0 K, for perfectly ordered crystals, without zero-point energy, spin–orbit coupling, a Hubbard U or long-range dispersion forces. Here r²SCAN relaxes each crystal first and searches its magnetic orders. B3LYP then relaxes it again on a coarser k-mesh, and its energy is corrected to the usual mesh by the change that r²SCAN shows between the two. In HSE06, where we tested it, that leaves an error of about 2 meV per atom in an insulator, and up to 20 in a metal. Where both functionals give a crystal no moments and a gap of over 0.15 eV, and r²SCAN shows that the coarser mesh displaces its structure, that is corrected in the same way.", "caveats": ["In a magnetic alloy or element, B3LYP has several states of the d orbitals, and one of lower symmetry may lie below this one. In our tests in HSE06 one did in four of eight such metals, by 0.04 to 0.21 eV per atom. Opposed spins can themselves lower the symmetry and reach such a state, so the difference between the two orders may be off by as much."]}, "notes": ["In a magnetic alloy or element, B3LYP has several states of the d orbitals, and one of lower symmetry may lie below this one. In our tests in HSE06 one did in four of eight such metals, by 0.04 to 0.21 eV per atom. Opposed spins can themselves lower the symmetry and reach such a state, so the difference between the two orders may be off by as much.", "B3LYP began from r²SCAN's result, and ran on a coarser k-mesh. Its energy is corrected to the usual mesh by the change that r²SCAN shows between the two, which in a metal leaves it uncertain by 5 to 20 meV per atom."], "structure": {"cell": {"a": 2.922}, "sites": [["Fe", "2a", 0, 0, 0]], "relaxed_in": "B3LYP", "starting_structure": "a measured one from the Crystallography Open Database", "before_relaxation": {"space_group": "Im-3m", "cell": {"a": 2.865}, "sites": [["Fe", "2a", 0, 0, 0]]}}, "values": {"volume_Å3_per_atom": 12.47, "density_g_per_cm3": 7.43, "formation_energy_eV_per_atom": 0.004, "band_gap_eV": 0.0, "magnetic_order": "ferromagnetic", "net_spin_moment_μB_per_formula_unit": 2.76, "largest_atomic_spin_moment_μB": 2.96}, "measured": ["Measured at 298 K: a = 2.865 Å (Zhang and Guyot, Physics and Chemistry of Minerals, 1999; COD 9006587). The relaxed volume is 6.1% larger."], "notes_on_the_results": {"notes": ["Relaxed Fe: space group Im-3m, 1 atom in the primitive cell, 12.47 Å³ per atom, 7.43 g/cm³", "Neighbours: Fe has 14 Fe (8 at 2.53 and 6 at 2.92 Å).", "Formation energy: 0.004 eV per atom, from ferromagnetic bcc Fe (space group Im-3m).", "Magnetism: ferromagnetic, with a net moment of 2.76 μB per formula unit (μ₀M = 2.582 T). The moments within atomic spheres, whose radii are about 0.4 of each atom's shortest bond and so grow with it, are Fe 2.96 μB. r²SCAN searched the magnetic orders from seven collinear starts, and its best with opposed spins was then relaxed in B3LYP too. In B3LYP that lies 326 meV per Fe above parallel spins, give or take 20 on these k-meshes. In r²SCAN itself, the best order with opposed spins lies 365 meV per Fe above parallel spins.", "r²SCAN had relaxed the crystal to 11.77 Å³ per atom.", "Band gap (B3LYP): none, so it is a metal."]}, "run_times": {"this_calculation": ["r²SCAN single point, 15 runs: from 1 s (1 atom, 10×10×10 k-mesh, spin-polarised) to 17 s (2 atoms, 7,680 k-points, spin-polarised) on 4 vCPUs, summing to 85 s.", "r²SCAN relaxation, 2 runs (1 atom, spin-polarised): 19 s (20×20×20 k-mesh, 7 steps) and 24 s (16,384 k-points, 4 steps) on 4 vCPUs (Intel Xeon).", "r²SCAN relaxation, 5 runs (spin-polarised): from 34 s (2 atoms, 3,872 k-points, 14 steps) to 1.8 min (2 atoms, 8,664 k-points, 7 steps) on 16 vCPUs (Intel Xeon), summing to 5.2 min.", "B3LYP single point, 4 runs (spin-polarised): from 86 s (1 atom, 16×16×16 k-mesh) to 8.6 min (2 atoms, 2,048 k-points) on 16 vCPUs, summing to 20 min.", "B3LYP relaxation, 3 runs (spin-polarised): from 12 min (1 atom, 16×16×16 k-mesh, 5 steps) to 19 min (2 atoms, 2,048 k-points, 7 steps) on 16 vCPUs, summing to 45 min.", "Together these used 19 vCPU-hours."]}}